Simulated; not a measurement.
{"formula": "LaSb", "space_group": "Fm-3m", "property": "Mössbauer parameters", "of": {"nucleus": "121Sb"}, "method": {"name": "r²SCAN+rVV10", "program": "dft", "known_error": "In our tests its isomer shifts missed 16 measured ones by 0.5 mm/s on average, and its quadrupole couplings missed 83 measured ones of various elements, three of them Sb's, by 10% in the median."}, "notes": ["The parameters are for atoms at rest.", "The isomer shift is against InSb, from the density at the nucleus by a straight line that is fitted to measured shifts. In our tests that line put InSb itself at +0.47 mm/s, and not at zero. How well it ranks similar crystals hasn't been tested.", "The values leave out spin–orbit coupling."], "values": {"sites": {"Sb": {"isomer_shift_mm_per_s": 1.05, "quadrupole_coupling_mm_per_s": 0}}}, "structure": {"cell": {"a": 6.532}, "sites": [["La", "4a", 0, 0, 0], ["Sb", "4b", 0.5, 0.5, 0.5]], "relaxed_in": "r²SCAN+rVV10", "starting_structure": "a measured one from the Crystallography Open Database"}, "ground_state": {"method": "r²SCAN+rVV10", "program": "dft", "energy_above_hull_meV_per_atom": 0, "magnetic_order": "none"}, "notes_on_the_results": {"notes": ["By Löwdin's projections, Sb's valence shell holds 1.55 s and 3.92 p electrons. These counts move charge from anions to cations, so they compare only between sites with like neighbours, and to about 0.03 electron. In a few test crystals an s electron was worth about −19 mm/s of shift, and a p electron +1.", "The remaining notes are on the crystal's structure and ground state.", "Spin–orbit coupling takes the ground state's density of states at the Fermi level from 0.07 to 0.10 per eV per atom."]}, "run_times": {"this_property": ["r²SCAN+rVV10 single point with electric field gradients, 2 runs (2 atoms): 5 s (18×18×18 k-mesh) and 12 s (24×24×24 k-mesh) on 4 vCPUs.", "r²SCAN+rVV10 single point (2 atoms, 15×15×15 k-mesh): 4 s on 4 vCPUs (AMD EPYC).", "Together these used 84 vCPU-seconds."]}}